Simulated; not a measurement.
{"formula": "BaRh2Sb2", "space_group": "P4/nmm", "property": "electric field gradients and quadrupole couplings", "method": {"name": "r²SCAN", "program": "dft", "known_error": "In our tests on 74 crystals, 83 quadrupole couplings of various elements lay typically 10% from the measured ones, and within 25% four times in five, though small ones can be far off."}, "notes": ["The gradients are for atoms at rest. Vzz is the tensor's principal value of largest size. A coupling is the size of eQVzz/h, for the isotope's tabulated quadrupole moment Q (Stone, IAEA, INDC(NDS)-0833, 2021). A site's number counts its element's sites in the structure's order.", "Spin–orbit coupling is left out, which can move the gradients at and beside Sb. In our tests it moved some heavy elements' by next to nothing, and Bi's in Bi₂Se₃ by over half."], "caution": "Some of these results are doubtful; see the notes after them.", "values": {"sites": {"Ba": {"Vzz_1e21_V_per_m2": 1.17, "asymmetry": 0.0, "isotope": "137Ba", "quadrupole_coupling_size_MHz": 6.68, "highest_NQR_line_MHz": 3.34}, "Rh1": {"Vzz_1e21_V_per_m2": 0.56, "asymmetry": 0.0}, "Rh2": {"Vzz_1e21_V_per_m2": -3.8, "asymmetry": 0.0}, "Sb1": {"Vzz_1e21_V_per_m2": -21.0, "asymmetry": 0.0, "Vzz_axis": "along c", "isotope": "121Sb", "quadrupole_coupling_size_MHz": 276, "highest_NQR_line_MHz": 82.8}, "Sb2": {"Vzz_1e21_V_per_m2": -2.1, "asymmetry": 0.01, "Vzz_axis": "along c (towards a neighbouring Rh)", "isotope": "121Sb", "quadrupole_coupling_size_MHz": 27.6, "highest_NQR_line_MHz": 8.29}}}, "structure": {"origin_choice": 2, "cell": {"a": 4.684, "c": 10.586}, "sites": [["Ba", "2c", 0.25, 0.25, 0.2499], ["Rh", "2a", 0.75, 0.25, 0], ["Rh", "2c", 0.25, 0.25, 0.6196], ["Sb", "2b", 0.75, 0.25, 0.5], ["Sb", "2c", 0.25, 0.25, 0.8778]], "relaxed_in": "r²SCAN", "starting_structure": "a calculated one from the Open Quantum Materials Database"}, "ground_state": {"method": "r²SCAN", "program": "dft", "energy_above_hull_meV_per_atom": 39, "magnetic_order": "none"}, "notes_on_the_results": {"notes": ["By Löwdin's projections, Sb1's p orbital along the axis of Vzz holds 1.24 electrons, and the two across it 1.02 each on average; Sb2's p orbital along the axis of Vzz holds 1.13 electrons, and the two across it 1.11 each on average. These counts move charge from anions to cations, so they compare only between sites with like neighbours, and to about 0.03 electron. In our tests such counts followed large changes of a gradient, but not always those of about 10%.", "At Ba, Rh1 and Rh2, a coarser mesh of k-points may change the gradient by up to a quarter, or by 0.04 × 10²¹ V/m² where it is small.", "The remaining notes are on the crystal's structure and ground state.", "The crystal's relaxation began in space group P2_1/m with 10 atoms in the primitive cell, and ended within 0.03 Å of the higher symmetry of space group P4/nmm.", "The crystal lies 39 meV per atom above another structure of this formula, one from our own calculations in space group C2/c."]}, "run_times": {"this_property": ["r²SCAN single point with electric field gradients, 2 runs (10 atoms): 23 s (756 k-points) and 44 s (1,690 k-points) on 16 vCPUs (AMD EPYC).", "r²SCAN single point (10 atoms, 384 k-points): 20 s on 16 vCPUs (AMD EPYC).", "Together these used 23 vCPU-minutes."]}}